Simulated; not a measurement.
{"formula": "Ba3Ga4", "space_group": "Immm", "property": "orbital make-up of the electronic states", "method": {"name": "r²SCAN, with Löwdin's projections of the states", "program": "our DFT code", "known_error": "In our tests on 61 crystals, our DFT code and VASP agreed within 0.05 eV on a centre and 1 point on a share nine times in ten, but another choice of orbitals often changes a share by 10 to 60% of itself, and typically moves a centre by 0.1 eV, or by 0.3 for an early metal's d and 0.7 for a metal's p."}, "notes": ["Our DFT code projects the states on free atoms' orbitals, made orthogonal by Löwdin's method, and our own script averages over energy, so counts and shares are approximate.", "A shell's centre is the mean energy of the middle 80% of its filled states, over all its element's atoms, and its marks are the means around their 10% and 90% points. Its count includes its share of the bonds, so a formally empty shell has one too.", "Energies are from the Fermi level, and states are counted down to −17 eV. A shell may have gaps between its marks, so its centre is a mean and needn't be a level. Weight in a distant band can pull a mark far out, and the centre too.", "Densities of states are of both spins, and are converged to about 5%, except beside narrow peaks and in dips. Those at the Fermi level are averaged over about 0.1 eV, so beside a steep edge they take in its tail.", "The rest of the states lies in shells that aren't named, such as most elements' outer s, or in no orbital, as between the atoms. Most metals' empty p shells aren't projected on, so their neighbours' counts and shares take in part of that weight.", "The empty d shell of Ba is projected on for the shares, and not for the counts.", "The d shell of Ba is wide enough to take in part of the neighbours' states, so its weight at the Fermi level can be too high.", "These states are calculated without spin–orbit coupling, which would split Ba 5p."], "caution": "The crystal's structure or ground state is in some doubt; see the notes after the results.", "values": {"filled_shells": {"Ba 5p": {"electrons_per_atom": 6.0, "centre_eV": -13.95, "lower_mark_eV": -14.3, "upper_mark_eV": -13.5}, "Ga 4s": {"electrons_per_atom": 1.3, "centre_eV": -5.91, "lower_mark_eV": -7.8, "upper_mark_eV": -2.7}, "Ga 4p": {"electrons_per_atom": 2.7, "centre_eV": -1.7, "lower_mark_eV": -6.9, "upper_mark_eV": -0.2}}, "states_at_the_fermi_level_per_eV_per_atom": 0.82, "mean_states_per_eV_per_atom_in_ranges_from_the_fermi_level": {"−1.5 to 0 eV": 0.78, "−0.3 to 0 eV": 0.91, "0 to 0.3 eV": 0.73, "0 to 1.5 eV": 0.64}, "shares_at_the_fermi_level_percent": {"Ga 4p": 53, "Ba 5d": 39, "Ga 4s": 1, "the rest": 7}, "states_at_the_fermi_level_per_eV_per_atom_of_its_element": {"Ba 5d": 0.75, "Ga 4s": 0.012, "Ga 4p": 0.77}}, "structure": {"cell": {"a": 4.458, "b": 5.116, "c": 20.091}, "sites": [["Ba", "2a", 0, 0, 0], ["Ba", "4j", 0.5, 0, 0.1822], ["Ga", "4i", 0, 0, 0.4351], ["Ga", "4j", 0.5, 0, 0.3716]], "relaxed_in": "r²SCAN", "starting_structure": "a calculated one from the Alexandria database"}, "ground_state": {"method": "r²SCAN", "program": "our DFT code", "energy_above_hull_meV_per_atom": 31, "magnetic_order": "ferromagnetic", "kind_of_order_is_decided_in_this_method": false}, "notes_on_the_results": {"notes": ["Within 1.5 eV of the Fermi level the density of states, per eV and atom and averaged over about 0.1 eV, is highest (1.05) at +1.05 eV. It stays above half of that from +0.68 to +1.28 eV. Within 1.5 eV of the Fermi level it is lowest (0.40) at the upper end of that range.", "The remaining notes are on the crystal's structure and ground state.", "The magnetic order is undecided, since the lowest states are too close to rank with confidence. DFT often gives a metal weak moments that the real one lacks, so this one's may not be real."]}, "run_times": {"this_property": ["Our DFT code, r²SCAN single point with density of states, 4 runs (7 atoms, 15×15×15 k-mesh for the density of states, spin-polarised): from 98 s (8×8×8 k-mesh) to 2.9 min (12×12×12 k-mesh) on 16 vCPUs (AMD EPYC), summing to 9.2 min.", "Of these, the runs added for the analysis of the shells (methods run: r²SCAN) used 69 vCPU-minutes.", "Of these, the runs added for the analysis of the Fermi level (methods run: r²SCAN) used 78 vCPU-minutes.", "A calculation may also rest on runs that weren't added for it."]}}